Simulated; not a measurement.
{"formula": "Cu3MnCr8Se16", "space_group": "R3m", "property": "relaxed structure and formation energy", "method": {"name": "r²SCAN", "program": "dft", "known_error": "On magnetic metals in our tests, it missed measured formation enthalpies by 0.08 eV per atom and volumes by 2% on average. Its competing phases and elements may have used any of our builds. Put on one zero, their energies agreed within 0.13 meV per atom in nine of ten, but about one magnetic run in fifty ended in another state."}, "notes": ["A learned potential took the relaxation's first steps, and DFT finished it. No distortion of lower symmetry was looked for, except any that an order of spins or orbitals brings, so the crystal may be unstable against one.", "The hull is built from a list of measured and predicted phases of these elements, in the same method. Most of those were relaxed by a learned potential and then loosely by DFT, which in a few left the potential's cell as it was.", "In our tests the cohesive energies of 22 transition metals missed by 0.4 eV per atom on average, and a compound carries its elements' errors in proportion.", "The states at the Fermi level are averaged over about 0.1 eV.", "A label such as Cu1 counts that element's sites, in the structure's order.", "Our list of phases has no other structure of this formula, so none was compared.", "Without a U, r²SCAN can turn an insulating sulfide or selenide with moments into a metal, as r²SCAN did GaV₄S₈ in our tests, though most such metals had no gap in HSE06 either.", "r²SCAN can give a metal moments that are too large, or that the real one lacks, and can choose the wrong order."], "values": {"formation_energy_eV_per_atom": -0.755, "energy_above_hull_meV_per_atom": 2, "cohesive_energy_eV_per_atom": 3.73, "band_gap_eV": 0.0, "states_at_fermi_level_per_eV_per_atom": 0.34, "unenhanced_sommerfeld_coefficient_mJ_per_K2_per_mol_of_atoms": 0.79, "density_g_per_cm3": 5.61, "volume_Å3_per_atom": 20.34, "magnetic_order": "ferromagnetic", "kind_of_order_is_decided_in_this_method": true, "net_moment_μB_per_formula_unit": 26.26, "dimensions_of_bonding": 3, "is_polar": true, "nearest_neighbours_Å": {"Cu–Se": 2.38, "Mn–Se": 2.45, "Cr–Se": 2.51}, "neighbours": {"Cu1, Cu2 and Cu3": "4 Se at 2.38 to 2.41 Å [CuSe₄ tetrahedron]", "Mn": "4 Se at 2.45 Å [MnSe₄ tetrahedron]", "Cr1, Cr2, Cr3 and Cr4": "6 Se at 2.51 to 2.55 Å [CrSe₆ octahedron, angles 83 to 95°]", "Se1, Se2, Se4, Se6, Se7 and Se8": "1 Cu at 2.38 to 2.41 Å and 3 Cr at 2.51 to 2.54 Å", "Se3 and Se5": "1 Mn at 2.45 Å and 3 Cr at 2.54 to 2.55 Å"}, "shortest_distances_of_other_pairs_Å": {"Cr–Cr": 3.65}, "lowest_mixture_of_other_formulas": [{"formula": "CuCr2Se4", "space_group": "Fd-3m", "share_of_atoms": 0.667, "formation_energy_eV_per_atom": -0.709, "structure_is_from": "the Materials Project"}, {"formula": "CuMn3Cr8Se16", "space_group": "R3m", "share_of_atoms": 0.333, "formation_energy_eV_per_atom": -0.852, "structure_is_by_analogy": true}], "energy_above_that_mixture_meV_per_atom": 2}, "structure": {"cell": {"a": 7.382, "c": 36.198}, "sites": [["Cu", "3a", 0, 0, 0], ["Cu", "3a", 0, 0, 0.1251], ["Cu", "3a", 0, 0, 0.5004], ["Mn", "3a", 0, 0, 0.6255], ["Cr", "3a", 0, 0, 0.3142], ["Cr", "3a", 0, 0, 0.8119], ["Cr", "9b", 0.1651, 0.8349, 0.3971], ["Cr", "9b", 0.165, 0.835, 0.8946], ["Se", "3a", 0, 0, 0.1908], ["Se", "3a", 0, 0, 0.4347], ["Se", "3a", 0, 0, 0.6933], ["Se", "3a", 0, 0, 0.9335], ["Se", "9b", 0.1531, 0.8469, 0.2691], ["Se", "9b", 0.1576, 0.8424, 0.7699], ["Se", "9b", 0.1763, 0.8237, 0.0228], ["Se", "9b", 0.1765, 0.8235, 0.5215]], "relaxed_in": "r²SCAN", "before_relaxation": {"source": "a guess, made by putting other elements into another crystal's structure, and relaxing or resizing it with learned potentials", "space_group": "R3m", "cell": {"a": 7.4, "c": 36.176}, "sites": [["Cu", "3a", 0, 0, 0], ["Cu", "3a", 0, 0, 0.1251], ["Cu", "3a", 0, 0, 0.5005], ["Mn", "3a", 0, 0, 0.6253], ["Cr", "3a", 0, 0, 0.3142], ["Cr", "3a", 0, 0, 0.8121], ["Cr", "9b", 0.1651, 0.8349, 0.3969], ["Cr", "9b", 0.165, 0.835, 0.8947], ["Se", "3a", 0, 0, 0.1908], ["Se", "3a", 0, 0, 0.4345], ["Se", "3a", 0, 0, 0.6933], ["Se", "3a", 0, 0, 0.9337], ["Se", "9b", 0.1529, 0.8471, 0.2691], ["Se", "9b", 0.1575, 0.8425, 0.7699], ["Se", "9b", 0.1759, 0.8241, 0.0228], ["Se", "9b", 0.1766, 0.8234, 0.5215]]}}, "notes_on_the_results": {"notes": ["Through its 4 Se, each Cu shares corners with 12 Cr. Through its 4 Se, Mn shares corners with 12 Cr. Through its 6 Se, each Cr shares edges with 6 Cr, and corners with 3 to 6 Cu and 0 to 3 Mn.", "The formation energy is relative to fcc Cu, antiferromagnetic δ-Mn (lower in r²SCAN than its usual form), antiferromagnetic bcc Cr and trigonal Se.", "The relaxed crystal is itself among the listed phases, one built by analogy with a form of Cu₃MnCr₈S₁₆.", "Its Fermi level lies about 0.6 eV below a gap of about 0.5 eV, with 3 holes between them for every 28 atoms."]}, "run_times": {"relaxation_and_ground_state": ["The learned potential PET-OMat, first guess at the structure, which DFT may not use (28 atoms): 9 s on 4 vCPUs (AMD EPYC).", "r²SCAN single point (28 atoms, 25 k-points, spin-polarised): 37 s on 4 vCPUs (AMD EPYC).", "r²SCAN single point, 38 runs (spin-polarised): from 29 s (28 atoms, 108 k-points, light settings) to 2.2 min (56 atoms, 98 k-points) on 16 vCPUs (AMD EPYC), summing to 36 min.", "r²SCAN relaxation, 2 runs (spin-polarised, 5 steps): 76 s (28 atoms, 108 k-points) and 1.8 min (56 atoms, 49 k-points) on 16 vCPUs (AMD EPYC).", "r²SCAN single point with band energies, 2 runs (28 atoms, 196 k-points, spin-polarised): 59 s (bands at 3 k-points) and 1.9 min (bands at 48 k-points) on 16 vCPUs (AMD EPYC).", "Together these used 11 vCPU-hours."]}}